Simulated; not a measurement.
{"material": "Ta₂Se on Si(110)", "family": "metallic compounds on silicon and germanium", "design": {"semiconductor": "Si", "face": "(110)", "contact": "Ta2Se"}, "name": "Ta₂Se on Si(110)", "semiconductor": "Si", "semiconductor_face": "(110)", "contact": "Ta2Se", "contact_structure": "relaxed from COD 1540056", "contact_space_group": "P4/nmm", "spin": "none, so any magnetic order is left out", "terminating_element": null, "segregated_element": null, "method": "Periodic cells of alternating semiconductor and contact, each with two interfaces and its own orientation of the contact, which takes the strain. The learned potential PET-MAD chose each cell's endings and arrangement. Our DFT code then relaxed all but the semiconductor's middle in r²SCAN (PAW, 480 eV). A barrier joins r²SCAN's Fermi level to the bulk's HSE06 band edges through the electrostatic potential in that middle, with spin–orbit coupling in the valence edge. It and the interface energy are means of the cell's two interfaces. The interface energy is against the bulk semiconductor and the strained contact, whose strain energy is the learned potential's, at the chemical potentials given, which are in the middle of any range that is left free, and against the pure element for any added atoms. That with no reservoir has each cell at the potentials that favour it least, of those that the two crystals allow. A relaxation has settled once its forces are under 0.12 eV/Å and the next step promises under 0.03 eV, or once they are under 0.35 eV/Å and two steps have gained under 0.03 eV.", "check_against_measurements": {"summary": "This method failed its comparison with measurements on such contacts. Against published barriers of 12 compound contacts on Si and Ge, half of them sputtered nitrides and most with one reading, it was 0.30 eV off (root mean square). The difference between two contacts was 0.36 eV off, which is worse than the 0.26 eV of predicting none, and had the right sign in only 7 of 18 pairs that differ by 0.2 eV or more. Three of the nitrides, including the worst miss, had an amorphous layer at the interface, which the calculation lacks, but it fails without them too. SiGe and interface energies are unchecked. So these values are this method's, and aren't known to be a real contact's.", "properties": {}}, "notes": ["with one cell, the barrier is that of the arrangement found, and another search could give a different one", "every interface is clean and at 0 K; the search lets the outer 3 to 4 Å of each crystal mix, which for a reactive metal can take up most or all of the contact, as that may be only 11 Å thick", "the search is short and can miss the lowest arrangement, and the barriers have no image lowering or band bending", "the k-mesh is shifted to leave out the zone's centre, so states at a band's very edge aren't sampled; a negative barrier means that the Fermi level lies in the band, and its size is rough", "VASP supplied the band edges' small steps from the k-mesh to the true extrema, and the spin–orbit shift"], "electron_barrier_eV": 0.36, "hole_barrier_eV": 0.76, "hse06_band_gap_eV": 1.12, "interface_energy_J_per_m2": 0.32, "interface_energy_with_no_reservoir_J_per_m2": 0.97, "values_are": "means over the cells", "cells_without_a_result": 0, "barrier_standard_error_eV": 0.14, "barrier_standard_error_is": "from the 0.14 eV by which such a contact's cells usually scatter", "chemical_potentials_against_the_elements_eV": {"Si": 0.0, "Ta": -0.39, "Se": -0.79}, "cells": [{"contact_face": "(001)", "contact_strains_percent": [-1.3, -7.0], "area_angstrom2": 62.8, "formula": "Se25Si77Ta37", "electron_barrier_eV": 0.36, "hole_barrier_eV": 0.76, "interface_energy_J_per_m2": 0.32, "k_mesh": [4, 4, 1], "largest_force_eV_per_angstrom": 0.024, "relaxation_settled": true, "thickest_mixed_layer_angstrom": 0.5, "contact_atoms": 62, "contact_atoms_over_3.6_angstrom_from_the_semiconductors": 39, "structure_from_the_learned_potential": {"lattice_angstrom": [[3.846, 5.44, 0.0], [-7.693, 5.44, 0.0], [-1.987, 1.026, 44.149]], "species": ["Se", "Se", "Se", "Se", "Se", "Se", "Ta", "Ta", "Ta", "Ta", "Ta", "Ta", "Si", "Si", "Si", "Si", "Ta", "Si", "Si", "Si", "Si", "Si", "Si", "Si", "Si", "Si", "Si", "Si", "Si", "Si", "Si", "Si", "Si", "Si", "Si", "Si", "Si", "Si", "Si", "Si", "Si", "Si", "Si", "Si", "Si", "Si", "Si", "Si", "Si", "Si", "Si", "Si", "Si", "Si", "Si", "Si", "Si", "Si", "Si", "Si", "Si", "Si", "Si", "Si", "Si", "Si", "Si", "Si", "Si", "Si", "Si", "Si", "Si", "Si", "Si", "Si", "Si", "Si", "Si", "Si", "Si", "Si", "Si", "Si", "Si", "Se", "Si", "Si", "Si", "Si", "Si", "Ta", "Ta", "Ta", "Ta", "Ta", "Ta", "Se", "Se", "Se", "Se", "Se", "Se", "Se", "Se", "Se", "Se", "Se", "Se", "Ta", "Ta", "Ta", "Ta", "Ta", "Ta", "Ta", "Ta", "Ta", "Ta", "Ta", "Ta", "Ta", "Ta", "Ta", "Ta", "Ta", "Ta", "Ta", "Ta", "Ta", "Ta", "Ta", "Ta", "Se", "Se", "Se", "Se", "Se", "Se"], "cartesian_positions_angstrom": [[-3.825, 8.995, -15.248], [-5.648, 6.43, -15.224], [-1.492, 1.354, -15.095], [0.336, 4.132, -15.028], [-4.202, 3.284, -14.827], [-2.284, 6.009, -14.408], [0.126, 6.473, -13.644], [-1.922, 3.575, -13.624], [-6.18, 4.632, -13.55], [2.41, 4.762, -13.426], [0.476, 1.986, -13.42], [-4.161, 7.326, -13.232], [-4.129, 4.68, -12.046], [-1.726, 1.569, -12.03], [0.174, 4.303, -11.997], [-1.937, 8.19, -11.794], [-1.922, 5.69, -11.737], [-3.823, 9.683, -11.422], [1.926, 2.733, -11.422], [-3.837, 5.5, -9.735], [-0.032, 5.366, -9.73], [1.92, 6.691, -9.699], [-1.89, 6.996, -9.605], [-5.762, 6.848, -9.494], [-7.662, 5.45, -9.432], [-1.939, 2.682, -7.795], [-3.787, 4.129, -7.778], [-0.042, 4.064, -7.752], [-1.877, 8.226, -7.639], [1.918, 2.757, -7.612], [-3.837, 9.512, -7.583], [-1.9, 6.79, -5.765], [-5.762, 6.795, -5.74], [-1.942, 1.37, -5.806], [-3.831, 5.44, -5.795], [-0.003, 0.032, -5.721], [-0.002, 5.417, -5.799], [-3.846, 4.08, -3.846], [-3.846, 9.519, -3.846], [0.0, 4.08, -3.846], [-1.923, 8.159, -3.846], [1.923, 2.72, -3.846], [-1.923, 2.72, -3.846], [-1.923, 6.8, -1.923], [-5.77, 6.8, -1.923], [-1.923, 1.36, -1.923], [-3.846, 5.44, -1.923], [0.0, 0.0, -1.923], [0.0, 5.44, -1.923], [-3.846, 4.08, 0.0], [-3.846, 9.519, 0.0], [0.0, 4.08, 0.0], [-1.923, 8.159, 0.0], [1.923, 2.72, 0.0], [-1.923, 2.72, 0.0], [-1.923, 6.8, 1.923], [-5.77, 6.8, 1.923], [-1.923, 1.36, 1.923], [-3.846, 5.44, 1.923], [0.0, 0.0, 1.923], [0.0, 5.44, 1.923], [-3.846, 4.08, 3.846], [-3.846, 9.519, 3.846], [0.0, 4.08, 3.846], [-1.923, 8.159, 3.846], [1.923, 2.72, 3.846], [-1.923, 2.72, 3.846], [-1.922, 6.791, 5.741], [-5.754, 6.817, 5.779], [-1.949, 1.341, 5.791], [-3.846, 5.446, 5.752], [0.01, 0.019, 5.787], [-0.022, 5.41, 5.782], [-0.05, 3.984, 7.671], [1.958, 2.795, 7.671], [-1.924, 8.16, 7.643], [-3.86, 4.077, 7.666], [-3.8, 9.57, 7.742], [-1.986, 2.655, 7.76], [-3.895, 5.616, 9.45], [-1.843, 6.729, 9.494], [-0.058, 5.209, 9.63], [-5.755, 7.027, 9.654], [1.83, 6.618, 9.631], [0.073, 0.129, 9.636], [-4.114, 4.365, 11.441], [-1.725, 7.818, 11.52], [-0.274, 4.365, 11.876], [-5.526, 7.87, 11.89], [-3.739, 10.609, 11.955], [1.743, 6.894, 11.969], [-2.374, 3.648, 13.36], [-5.399, 5.724, 13.395], [-3.378, 8.468, 13.435], [-0.487, 6.482, 13.46], [0.024, 2.059, 13.535], [1.844, 4.655, 13.554], [-2.913, 6.068, 14.426], [-0.974, 8.823, 14.581], [1.586, 6.997, 14.981], [-3.566, 10.607, 14.984], [-0.382, 4.286, 15.012], [-5.45, 7.854, 15.017], [-3.222, 8.313, 18.11], [-0.662, 6.504, 18.109], [1.904, 4.688, 18.119], [-5.146, 5.593, 18.106], [-2.585, 3.782, 18.108], [-0.018, 1.968, 18.12], [-0.98, 8.767, 19.42], [1.582, 6.954, 19.425], [-3.542, 10.578, 19.425], [-2.904, 6.046, 19.421], [-0.342, 4.235, 19.425], [-5.465, 7.857, 19.425], [-3.222, 8.311, 21.101], [-0.658, 6.498, 21.1], [1.906, 4.684, 21.102], [-5.145, 5.591, 21.1], [-2.581, 3.778, 21.1], [-0.016, 1.965, 21.102], [-0.977, 8.764, 22.682], [1.587, 6.951, 22.683], [-3.543, 10.578, 22.684], [-2.901, 6.045, 22.68], [-0.336, 4.231, 22.683], [-5.466, 7.858, 22.684], [-3.222, 8.315, 24.357], [-0.655, 6.5, 24.357], [1.908, 4.686, 24.359], [-5.147, 5.593, 24.357], [-2.58, 3.778, 24.357], [-0.016, 1.966, 24.36], [-0.98, 8.77, 25.665], [1.587, 6.954, 25.671], [-3.54, 10.58, 25.671], [-2.902, 6.05, 25.661], [-0.337, 4.235, 25.664], [-5.463, 7.861, 25.674]]}, "structure_relaxed_in_r2scan": {"lattice_angstrom": [[3.846, 5.44, 0.0], [-7.693, 5.44, 0.0], [-1.936, 1.108, 44.02]], "species": ["Se", "Se", "Se", "Se", "Se", "Se", "Ta", "Ta", "Ta", "Ta", "Ta", "Ta", "Si", "Si", "Si", "Si", "Ta", "Si", "Si", "Si", "Si", "Si", "Si", "Si", "Si", "Si", "Si", "Si", "Si", "Si", "Si", "Si", "Si", "Si", "Si", "Si", "Si", "Si", "Si", "Si", "Si", "Si", "Si", "Si", "Si", "Si", "Si", "Si", "Si", "Si", "Si", "Si", "Si", "Si", "Si", "Si", "Si", "Si", "Si", "Si", "Si", "Si", "Si", "Si", "Si", "Si", "Si", "Si", "Si", "Si", "Si", "Si", "Si", "Si", "Si", "Si", "Si", "Si", "Si", "Si", "Si", "Si", "Si", "Si", "Si", "Se", "Si", "Si", "Si", "Si", "Si", "Ta", "Ta", "Ta", "Ta", "Ta", "Ta", "Se", "Se", "Se", "Se", "Se", "Se", "Se", "Se", "Se", "Se", "Se", "Se", "Ta", "Ta", "Ta", "Ta", "Ta", "Ta", "Ta", "Ta", "Ta", "Ta", "Ta", "Ta", "Ta", "Ta", "Ta", "Ta", "Ta", "Ta", "Ta", "Ta", "Ta", "Ta", "Ta", "Ta", "Se", "Se", "Se", "Se", "Se", "Se"], "cartesian_positions_angstrom": [[-3.838, 9.051, -15.269], [-5.684, 6.434, -15.248], [-1.475, 1.378, -15.075], [0.361, 4.174, -15.086], [-4.198, 3.296, -14.824], [-2.312, 6.036, -14.508], [0.097, 6.457, -13.726], [-1.876, 3.631, -13.738], [-6.21, 4.621, -13.497], [2.45, 4.786, -13.382], [0.494, 2.011, -13.408], [-4.199, 7.354, -13.312], [-4.145, 4.814, -12.064], [-1.761, 1.64, -12.06], [0.23, 4.3, -12.019], [-1.9, 8.113, -11.952], [-1.868, 5.668, -11.773], [-3.791, 9.526, -11.394], [1.929, 2.685, -11.425], [-3.834, 5.502, -9.738], [-0.024, 5.347, -9.727], [1.903, 6.715, -9.732], [-1.88, 6.973, -9.611], [-5.783, 6.838, -9.478], [-7.686, 5.415, -9.472], [-1.948, 2.675, -7.793], [-3.793, 4.134, -7.777], [-0.045, 4.05, -7.745], [-1.882, 8.23, -7.642], [1.911, 2.741, -7.598], [-3.847, 9.513, -7.595], [-1.901, 6.797, -5.768], [-5.765, 6.789, -5.731], [-1.943, 1.369, -5.809], [-3.83, 5.439, -5.794], [-0.008, 0.02, -5.726], [-0.007, 5.412, -5.802], [-3.846, 4.08, -3.846], [-3.846, 9.519, -3.846], [0.0, 4.08, -3.846], [-1.923, 8.159, -3.846], [1.923, 2.72, -3.846], [-1.923, 2.72, -3.846], [-1.923, 6.8, -1.923], [-5.77, 6.8, -1.923], [-1.923, 1.36, -1.923], [-3.846, 5.44, -1.923], [0.0, 0.0, -1.923], [0.0, 5.44, -1.923], [-3.846, 4.08, 0.0], [-3.846, 9.519, 0.0], [0.0, 4.08, 0.0], [-1.923, 8.159, 0.0], [1.923, 2.72, 0.0], [-1.923, 2.72, 0.0], [-1.923, 6.8, 1.923], [-5.77, 6.8, 1.923], [-1.923, 1.36, 1.923], [-3.846, 5.44, 1.923], [0.0, 0.0, 1.923], [0.0, 5.44, 1.923], [-3.846, 4.08, 3.846], [-3.846, 9.519, 3.846], [0.0, 4.08, 3.846], [-1.923, 8.159, 3.846], [1.923, 2.72, 3.846], [-1.923, 2.72, 3.846], [-1.917, 6.797, 5.746], [-5.752, 6.818, 5.778], [-1.944, 1.346, 5.798], [-3.843, 5.448, 5.748], [0.013, 0.014, 5.792], [-0.019, 5.414, 5.779], [-0.042, 3.995, 7.664], [1.958, 2.791, 7.662], [-1.914, 8.162, 7.647], [-3.853, 4.091, 7.664], [-3.797, 9.561, 7.739], [-1.978, 2.671, 7.754], [-3.894, 5.632, 9.439], [-1.826, 6.741, 9.506], [-0.03, 5.214, 9.632], [-5.773, 7.037, 9.659], [1.844, 6.64, 9.627], [0.07, 0.115, 9.631], [-4.099, 4.387, 11.444], [-1.718, 7.829, 11.539], [-0.166, 4.321, 11.871], [-5.632, 7.954, 11.877], [-3.725, 10.596, 11.946], [1.753, 6.916, 11.962], [-2.338, 3.685, 13.362], [-5.393, 5.758, 13.396], [-3.355, 8.467, 13.469], [-0.485, 6.505, 13.499], [-0.001, 2.035, 13.592], [1.904, 4.737, 13.657], [-2.91, 6.071, 14.45], [-0.97, 8.842, 14.583], [1.585, 7.049, 15.035], [-3.525, 10.607, 15.039], [-0.346, 4.317, 15.025], [-5.44, 7.882, 15.018], [-3.221, 8.323, 18.05], [-0.66, 6.514, 18.05], [1.904, 4.697, 18.068], [-5.144, 5.603, 18.05], [-2.585, 3.794, 18.051], [-0.018, 1.98, 18.062], [-0.98, 8.778, 19.369], [1.582, 6.967, 19.359], [-3.54, 10.59, 19.356], [-2.903, 6.059, 19.368], [-0.342, 4.246, 19.358], [-5.465, 7.869, 19.356], [-3.224, 8.324, 21.035], [-0.66, 6.512, 21.036], [1.905, 4.698, 21.03], [-5.147, 5.604, 21.035], [-2.583, 3.792, 21.036], [-0.018, 1.978, 21.031], [-0.98, 8.778, 22.637], [1.585, 6.963, 22.63], [-3.544, 10.591, 22.632], [-2.904, 6.057, 22.636], [-0.339, 4.243, 22.63], [-5.468, 7.871, 22.631], [-3.228, 8.326, 24.307], [-0.656, 6.508, 24.304], [1.904, 4.696, 24.295], [-5.151, 5.606, 24.309], [-2.58, 3.788, 24.307], [-0.018, 1.978, 24.297], [-0.981, 8.776, 25.609], [1.585, 6.962, 25.615], [-3.545, 10.591, 25.618], [-2.902, 6.056, 25.608], [-0.339, 4.244, 25.613], [-5.47, 7.872, 25.622]]}}], "notes_on_the_results": {"notes": ["the search could add or remove atoms at the chemical potentials given, as if from a reservoir, and the interface energy includes what that gained; had the two crystals been their only source, with pure elements left over, the same cells would give 0.97 J/m², or less if those elements reacted in turn"]}, "run_times": ["structure search with the learned potential PET-MAD (139 atoms): 1,026 s on 16 vCPUs (AMD EPYC).", "r²SCAN relaxation in our DFT code (139 atoms): 285 s on 16 vCPUs (AMD EPYC).", "r²SCAN single point in our DFT code (139 atoms): 989 s on 16 vCPUs (Intel Xeon)."]}